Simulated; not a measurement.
{"reaction": "Hf(NMe2)3(hfac) → Hf(NMe2)3 + hfac", "what": "Loss of hfac from tris(dimethylamido)(hexafluoroacetylacetonato)hafnium as a radical, in the gas", "ligands": {"NMe2": "dimethylamido", "hfac": "hexafluoroacetylacetonato"}, "about": "Each species is calculated as one uncharged molecule in vacuum, in its lowest form found, whatever its form in a real solid, liquid or vapour. Molecules are chosen to fill series, and some have never been made.", "series": ["Loss of hfac from M(NMe2)3(hfac) as a radical, in the gas", "Loss of X from Hf(NMe2)3X as a radical, in the gas"], "method": {"program": "The DFT code, in Gaussian basis sets, with all electrons and scalar relativity (X2C).", "structures": "Shapes, conformers and spins were searched with the learned potential OrbMol-v2. The lowest few of each spin were then relaxed in PBE0-D3(BJ), which also gave the harmonic vibrations. That used x2c-TZVPPall on C and H, and the energies' basis on other atoms.", "energies": "Single points on those structures, each with a search for lower electronic states, in x2c-TZVPPall (quadruple zeta from K on) with added diffuse functions, and with no counterpoise correction. Open shells are unrestricted, and so is a singlet where that lowers it. Each species has the spin that is lowest in ωB97M-V, which is the main method. ωB97M(2) is a double hybrid. Its second-order term can fail badly for a partly filled d shell, above all in the first row.", "thermal_terms": "An ideal gas at 1 bar, of rigid rotors with PBE0-D3(BJ)'s unscaled harmonic vibrations. The entropy of modes under about 100 cm⁻¹ is damped by Grimme's formula. Only one conformer counts, so entropies and free energies of floppy molecules are rough. All the methods share these terms, and the spin–orbit shift.", "charges_and_bond_orders": "Intrinsic charges and spin populations come from the DFT code's own form of intrinsic atomic orbitals, and bond orders are Wiberg–Mayer indices in similar orbitals.", "spin_orbit_coupling": "Its shift is that of self-consistent two-component PBE0, in a triple-zeta basis with spin–orbit core potentials on heavy atoms. A light degenerate radical has its first-order lowering instead, and a free F, Cl or Br atom has its hydride's shift plus that lowering (an atom's from the DFT code's built-in PBE atom)."}, "check_against_measurements": "This reaction counts as unchecked, as the check had too few cases like it. On 30 measured transition metals' bond enthalpies (nearly all to F, Cl or methyl, and none of them to Zr or Hf), ωB97M-V is off by a mean of 18 kJ/mol (4.8%), and passes the marks that were set beforehand.", "check_of_the_search": "Of 139 random reactions that were searched again, with 2.5 times the effort and other random starts, 0 of 263 species and 2 of 32 saddles came out over 4 kJ/mol lower. The largest fall in a barrier was 41 kJ/mol (13%). The reaction enthalpies moved by a mean of 0.1 kJ/mol (0.04%). That leaves out 1 whose repeat hadn't ended.", "products_less_reactants": {"enthalpy_at_298_K_kJ_per_mol": {"ωB97M-V": 559.1, "PBE0-D3(BJ)": 536.7, "r²SCAN-D4": 539.6, "ωB97M(2)": 561.2}, "agreement": "The 4 values agree on its sign. They span 24 kJ/mol, or 4% of ωB97M-V's.", "its_parts_kJ_per_mol": {"ωB97M-V electronic energy": 570.9, "spin–orbit shift": -0.5, "PBE0-D3(BJ) zero-point energy": -12.8, "heating to 298 K": 1.5}, "PBE0-D3(BJ)_entropy_at_298_K_J_per_mol_K": 231, "ωB97M-V_Gibbs_energy_at_1_bar_kJ_per_mol": {"298 K": 490, "500 K": 442, "700 K": 395}, "D3(BJ)_dispersion's_part_of_PBE0's_value_kJ_per_mol": 26.0}, "the_broken_bond_in_PBE0-D3(BJ)": {"ligand": "hfac", "binds": "by 2 of its 2 possible donor atoms", "distances_Å": {"Hf–O": [2.196, 2.199]}, "sum_of_those_bonds'_orders": 0.82, "ligand's_intrinsic_charge_e": -0.49, "ligand's_Bader_charge_e": -0.8, "electronic_energy_to_part_the_unrelaxed_fragments_kJ_per_mol": 619, "their_relaxation_afterwards_kJ_per_mol": {"the rest": -37, "the ligand": -35}}, "ceilings_on_the_rate": {"method": "A rough ceiling, as no path was searched: the equilibrium constant, times the rate at which the two products would rejoin if every collision of hard spheres 5 Å across did so, and at most kT/h. A barrier to rejoining, a change of spin or the need to line up makes the real rate lower, perhaps by powers of ten. It's the forward rate alone, in the high-pressure limit, so a small molecule at a reactor's pressure can be far slower, and a surface far faster. The rates aren't checked against measurements, and an error of 10 kJ/mol changes one 8-fold at 300 °C. The methods share their entropies, whose error can be tenfold too, and isn't in the spread.", "200 °C": {"log10_of_the_rate_per_s": {"ωB97M-V": -40.0, "PBE0-D3(BJ)": -37.5, "r²SCAN-D4": -37.9, "ωB97M(2)": -40.2}, "spread_across_methods_in_powers_of_ten": 2.7, "in_ωB97M-V": {"set_by": "the products' parting", "ΔH_kJ_per_mol": 558, "log10_of_the_prefactor_of_exp(−ΔH/RT)_per_s": 21.5}}, "300 °C": {"log10_of_the_rate_per_s": {"ωB97M-V": -29.2, "PBE0-D3(BJ)": -27.2, "r²SCAN-D4": -27.5, "ωB97M(2)": -29.4}, "spread_across_methods_in_powers_of_ten": 2.2, "in_ωB97M-V": {"set_by": "the products' parting", "ΔH_kJ_per_mol": 556, "log10_of_the_prefactor_of_exp(−ΔH/RT)_per_s": 21.5}}, "400 °C": {"log10_of_the_rate_per_s": {"ωB97M-V": -21.7, "PBE0-D3(BJ)": -20.0, "r²SCAN-D4": -20.2, "ωB97M(2)": -21.9}, "spread_across_methods_in_powers_of_ten": 1.9, "in_ωB97M-V": {"set_by": "the products' parting", "ΔH_kJ_per_mol": 555, "log10_of_the_prefactor_of_exp(−ΔH/RT)_per_s": 21.4}}}, "species": [{"species": "Hf(NMe2)3(hfac)", "name": "tris(dimethylamido)(hexafluoroacetylacetonato)hafnium", "formula": "C11H19F6HfN3O2", "spin": "singlet", "starts_relaxed": {"by the learned potential": 32, "by DFT, until clearly higher": 2}, "in_PBE0-D3(BJ)": {"bonds_to_the_centre": [{"ligand": "NMe2", "count": 3, "distances_Å": {"Hf–N": 2.033}, "bond_order": 0.97, "relaxed_force_constant_N_per_m": 304, "ligand's_intrinsic_charge_e": -0.33}, {"ligand": "hfac", "count": 1, "binds": "by 2 of its 2 possible donor atoms", "distances_Å": {"Hf–O": [2.196, 2.199]}, "sum_of_those_bonds'_orders": 0.82, "ligand's_intrinsic_charge_e": -0.49}], "angles_degrees": {"N–Hf–N": [103, 113], "N–Hf–O": [82, 90, 122, 157], "O–Hf–O": [75]}, "centre's_charge_e": {"intrinsic": 1.44, "Bader": 2.53}, "dipole_moment_D": 0.74, "highest_filled_level_eV": -5.85, "orbital_gap_eV": 2.89, "zero_point_energy_kJ_per_mol": 819.4, "entropy_at_298_K_J_per_mol_K": 764, "strongest_harmonic_infrared_bands_[cm⁻¹,km/mol]": [[1200, 538], [1244, 585], [1277, 458], [1714, 513], [2972, 582]], "atoms_Å": "Hf 0.000 0.000 0.000; C -1.669 -0.849 2.467; N -0.582 -0.052 1.948; C 0.076 0.673 3.009; H -2.416 -0.222 2.973; H -1.315 -1.586 3.203; H -2.175 -1.388 1.666; H -0.626 1.332 3.538; H 0.880 1.303 2.624; H 0.510 -0.007 3.755; C -1.862 -1.929 -1.823; N -0.911 -1.634 -0.787; C -0.475 -2.835 -0.105; H -2.177 -1.017 -2.325; H -1.436 -2.606 -2.578; H -2.756 -2.425 -1.419; H 0.012 -3.539 -0.793; H -1.314 -3.361 0.371; H 0.250 -2.603 0.685; C 3.029 0.179 0.534; N 1.973 -0.432 -0.237; C 2.501 -1.413 -1.155; H 2.638 0.934 1.219; H 3.575 -0.563 1.132; H 3.763 0.679 -0.115; H 1.701 -1.869 -1.741; H 3.213 -0.959 -1.859; H 3.036 -2.216 -0.628; F 0.586 4.565 1.518; C 0.881 4.442 0.225; F 2.203 4.320 0.110; F 0.513 5.563 -0.393; C 0.189 3.200 -0.355; O 0.500 2.131 0.208; C -0.696 3.341 -1.421; C -1.314 2.212 -1.937; C -2.289 2.360 -3.114; F -2.429 3.626 -3.505; F -1.856 1.652 -4.156; F -3.491 1.898 -2.770; O -1.171 1.029 -1.548; H -0.897 4.313 -1.839"}}, {"species": "Hf(NMe2)3", "name": "tris(dimethylamido)hafnium", "formula": "C6H18HfN3", "spin": "doublet", "⟨S²⟩_in_ωB97M-V": 0.752, "starts_relaxed": {"by the learned potential": 32, "by DFT, until clearly higher": 1}, "in_PBE0-D3(BJ)": {"bonds_to_the_centre": [{"ligand": "NMe2", "count": 3, "distances_Å": {"Hf–N": 2.024}, "bond_order": 1.01, "relaxed_force_constant_N_per_m": 302, "ligand's_intrinsic_charge_e": -0.33}], "angles_degrees": {"N–Hf–N": [120]}, "centre's_charge_e": {"intrinsic": 0.98, "Bader": 1.86}, "centre's_intrinsic_spin_population": 1.04, "dipole_moment_D": 0.32, "highest_filled_level_eV": -4.0, "orbital_gap_eV": 3.04, "zero_point_energy_kJ_per_mol": 639.5, "entropy_at_298_K_J_per_mol_K": 534, "strongest_harmonic_infrared_bands_[cm⁻¹,km/mol]": [[984, 354], [1293, 151], [2971, 678], [3010, 225], [3069, 131]], "atoms_Å": "Hf 0.000 0.000 0.000; C 2.575 1.302 -0.858; N 1.780 0.101 -0.957; C 2.414 -0.897 -1.779; H 2.723 1.781 -1.837; H 3.569 1.097 -0.437; H 2.100 2.036 -0.198; H 3.382 -1.215 -1.366; H 2.600 -0.523 -2.796; H 1.783 -1.784 -1.875; C -2.120 1.656 1.350; N -0.992 1.705 0.450; C -0.739 3.041 -0.024; H -1.969 2.306 2.224; H -3.052 1.972 0.860; H -2.275 0.643 1.735; H 0.094 3.054 -0.732; H -1.612 3.456 -0.546; H -0.493 3.728 0.798; C -0.179 -3.003 0.102; N -0.945 -1.782 0.170; C -2.350 -2.036 0.350; H 0.892 -2.793 0.006; H -0.301 -3.609 1.011; H -0.474 -3.627 -0.754; H -2.553 -2.567 1.292; H -2.920 -1.104 0.363; H -2.756 -2.652 -0.465"}}, {"species": "hfac", "name": "the neutral radical of the hexafluoroacetylacetonato ligand", "formula": "C5HF6O2", "smiles": "[O]C(=CC(=O)C(F)(F)F)C(F)(F)F", "spin": "doublet", "⟨S²⟩_in_ωB97M-V": 0.775}], "run_times": ["search over shapes, conformers and spins, with the learned potential OrbMol-v2, 3 runs (14 to 42 atoms): 67 to 982 s each on 4 vCPUs (AMD EPYC).", "PBE0-D3(BJ) relaxations and vibrations, in the DFT code (42 atoms): 1,240 s on 32 vCPUs (AMD EPYC).", "single points in four functionals, with PBE0's charges and bond orders, in the DFT code (42 atoms): 306 s on 32 vCPUs (AMD EPYC).", "PBE0-D3(BJ) relaxations and vibrations, in the DFT code (28 atoms): 367 s on 16 vCPUs (AMD EPYC).", "single points in four functionals, with PBE0's charges and bond orders, in the DFT code (28 atoms): 234 s on 16 vCPUs (AMD EPYC).", "PBE0-D3(BJ) relaxations and vibrations, in the DFT code (14 atoms): 222 s on 8 vCPUs (AMD EPYC).", "single points in four functionals, with PBE0's charges and bond orders, in the DFT code (14 atoms): 73 s on 8 vCPUs (AMD EPYC).", "PBE0 single points without and with spin–orbit coupling, in the DFT code (42 atoms): 84 s on 16 vCPUs (AMD EPYC).", "PBE0 single points without and with spin–orbit coupling, in the DFT code, 2 runs (14 to 28 atoms): 122 to 154 s each on 8 vCPUs (AMD EPYC).", "PBE0-D3(BJ) single points of the two unrelaxed fragments, in the DFT code (28 atoms): 43 s on 16 vCPUs (Intel Xeon)."]}